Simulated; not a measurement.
{"formula": "CdP2", "space_group": "Pna2_1", "property": "point defect", "of": {"defect": "N on P's site", "site": ["P", "4a", 0.0065, 0.726, 0.1489]}, "method": {"name": "HSE06 supercell at one k-point, with the atoms held where r²SCAN left them after a search in PBEsol, and corrected for its size", "program": "VASP 6.6.1, with our DFT code for the band gap and the permittivities, and pydefect 0.10.1 for the correction", "known_error": "This sort of defect wasn't checked systematically, but donors' levels deeper than 0.1 eV were 0.3 eV from measured ones on average, and anion vacancies' 0.5 eV."}, "notes": ["An electron that might trap itself beside it wasn't sought. Only the nearest neighbours are listed, so longer bonds may be left out.", "The remaining notes are on the crystal's structure and ground state.", "The gap in r²SCAN is typically 20 to 30% too narrow, by our tests."], "caution": "Some of these results are doubtful; see the notes after them.", "structure": {"cell": {"a": 9.931, "b": 5.434, "c": 5.202}, "sites": [["Cd", "4a", 0.1522, 0.1009, 0], ["P", "4a", 0.0065, 0.726, 0.1489], ["P", "4a", 0.12, 0.4409, 0.3456]], "relaxed_in": "r²SCAN", "starting_structure": "a measured one from the Crystallography Open Database"}, "values": {"host_band_gap_eV": 2.11, "stable_charges": [0], "transition_levels": []}, "ground_state": {"method": "r²SCAN", "program": "our DFT code", "energy_above_hull_meV_per_atom": 0, "magnetic_order": "none"}, "notes_on_the_results": {"notes": ["Charges from +2 to −2 were calculated, in a supercell of 48 atoms whose images lie 10.9 Å apart. There, at one mean-value k-point, away from Γ, VASP relaxed 18 defect structures with PBEsol, and then, with r²SCAN, the best at each charge that the defect held. A relaxation stops, often at its first step in the second functional, once it is predicted to gain under 4 meV more in the first or 8 meV in the second, and that gain is counted. One that runs out of steps may have up to 50 meV left. The size correction (after Kumagai and Oba) uses a static permittivity of 10.4 to 11.0 by axis. Of two sites it is on the one that is lowest at a charge of 0, by 0.14 eV in PBEsol. Its other charges were started only there, and on another site its levels may differ.", "VASP then ran HSE06 on three of the defect's structures and on the perfect cell, with the atoms held. Those are the states that were stable in r²SCAN or might become so, and the hybrid hasn't tested any other charge. The valence-band top is the perfect cell's highest level, moved by r²SCAN's step from its k-point to the true top, and the gap of 2.1 eV is HSE06's by our DFT code.", "The defect is neutral at every Fermi level, with no level found in the gap. No positive state was found to be stable in the gap. No negative state was found to be stable in the gap (though the crossing (0/−1) lies only 0.16 eV inside the conduction band).", "Counting from the valence-band top, the study from r²SCAN's energies, in the same gap, has no level in the gap.", "At a charge of 0, it has 2 P at 1.76 Å and 2 Cd at 2.51 Å, where P had 2 P at 2.17 to 2.21 Å and 2 Cd at 2.59 to 2.62 Å.", "Another form of this crystal is 1 meV per atom lower, so this one may be unstable to a distortion that this supercell can't hold."]}, "run_times": {"this_property": ["Our DFT code, r²SCAN single point (12 atoms, 36 k-points): 11 s on 4 vCPUs (AMD EPYC).", "Our DFT code, HSE06 single point with band energies (12 atoms, 54 k-points, bands at 8 k-points): 2.1 min on 16 vCPUs (AMD EPYC).", "Our DFT code, r²SCAN single point with band energies (12 atoms, 64 k-points, bands at 4 k-points): 14 s on 4 vCPUs (AMD EPYC).", "Our DFT code, r²SCAN DFPT Γ-point phonons, permittivity and Born charges with their ground state (12 atoms, 75 k-points, 75-point k-mesh for the density and further k-points of its own for the field's response): 48 s on 16 vCPUs (AMD EPYC).", "pydefect, finite-size charge corrections, 19 runs: 2 to 3 s each on 4 vCPUs (AMD EPYC), summing to 39 s.", "Its runs, timed or not, include those on the perfect crystal, and the semilocal search for the defect's structures."]}}